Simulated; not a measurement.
{"film": "hydrogenated amorphous silicon carbide (SiC:H) with 42% H", "gas": "NH₃", "method": "Plane-wave PAW DFT in VASP 6.6.1, at Γ, in fixed periodic cells with one neutral molecule or atom of the gas. The learned potential PET-MAD-S 1.6, with D3, proposed the sites and paths, and chose the optimiser's steps. Any structure here was then relaxed on r²SCAN+rVV10's own forces, with a cutoff of 400 eV and VASP's standard PAW datasets for most non-metals. Those settings also gave the vibrations, and leave multiple bonds such as N₂'s about 1% too long. Energies are single points at those structures, with more accurate datasets and a cutoff of 600 eV, in r²SCAN+rVV10, rev-vdW-DF2, PBE0-D3(BJ) and r²SCAN. The last lacks long-range dispersion, and any of them may prefer another site or path than the first's. Spin is assumed to be absent. Energies have no zero-point or thermal term, unless they say so.", "cells": "The film is modelled by 5 periodic cells, with no surface, which were chosen from 12 for a low energy and a wide gap. Each was built from chosen groups, with no dangling bond, by Wooten, Winer and Weaire's bond switching on our own rough springs, at a chosen 1.95 g/cm³, so its chemistry is assumed, and a deposited film has more defects. The learned potential PET-MAD-S 1.6 then relaxed each, with or without a brief anneal, and kept whichever of 70 or more local disturbances lowered it, and r²SCAN+rVV10 relaxed it to zero stress. This case tried 5 of them, with their atoms relaxed again in VASP.", "check_against_measurements": "This case has no verdict of its own. r²SCAN+rVV10's medians, with zero-point energy, were compared with measurements by marks that were set beforehand. For He, Ne, H₂, O₂, Ar and N₂ in plain, melt-quenched amorphous SiO₂ they're 0.07 eV from silica glass's heats of solution on average, and five bind too strongly. That passes the mark of 0.1 eV, but is 64% of their mean size, so it shows little more than that they're small. SiO₂ of ordinary density that was built by bond switching does the same.", "known_errors": "These are in r²SCAN+rVV10, with percentages of the values' mean size. A case's cells scatter by 0.12 eV (33%) on average, as a standard deviation, so a median of five is itself rough. In cells of 22 films, nearly all of light elements, eight k-points, relaxing at the final settings, or single points in a second code (our DFT code) each moved the value by at most 0.006 eV (under 2%) on average, as did eight copies of the cell with one molecule, in the learned potential. A harder search from another seed found a site more than 0.05 eV lower in 1 of 30 cells, by 0.38 eV (57% of that one).", "film_alone": {"atoms_in_a_cell": {"Si": 40, "C": 44, "H": 60}, "density_g_per_cm3": 1.96, "median_gap_at_Γ_eV": {"r²SCAN+rVV10": 3.07, "rev-vdW-DF2": 2.79, "PBE0-D3(BJ)": 4.47, "r²SCAN": 3.1}}, "definitions": "A cell's energy of solution is that of moving one molecule or atom from the vacuum to the lowest site found in that cell, and is negative where it binds. The gas has to stay whole, with no new covalent bond, though it may bind to a metal's ion, and H₂O, NH₃, HF and H₂ to any cation. The potential relaxed it from dozens of starts in each cell, and r²SCAN+rVV10 from the lowest few of those. A real film also has rare sites that cells so small lack, which could hold the first of a gas more tightly. The gas's vibrations are harmonic, with the film held. One whose force constant is negative or under 0.05 eV/Å² is listed as soft, and is raised to that wherever it's used. The film's strain energy is that of its atoms as they stand, with the gas taken away, minus the relaxed film's. Two of the film's atoms count as bonded up to 0.33 Å beyond their covalent radii's sum, but not a metal to a metal, Si or Ge, nor two cations that only share an edge. A bond is listed as broken or made only if their distance also changes by more than 0.5 Å.", "cells_with_a_value": 5, "free_gas_in_r²SCAN+rVV10": {"bonds_Å": [1.017, 1.017, 1.018], "wavenumbers_per_cm": [1030, 1650, 1650, 3460, 3580, 3580]}, "median_energy_of_solution_eV": {"r²SCAN+rVV10": -0.37, "rev-vdW-DF2": -0.22, "PBE0-D3(BJ)": -0.36, "r²SCAN": -0.13}, "methods_with_dispersion_agree": {"on_the_sign": true, "spread_eV": 0.15, "as_a_percent_of_r²SCAN+rVV10's": 41}, "r²SCAN+rVV10's_median_with_the_gas's_zero-point_energy_eV": -0.25, "by_cell": {"cell 1": {"energy_above_the_free_gas_eV": {"r²SCAN+rVV10": -0.27, "rev-vdW-DF2": -0.19, "PBE0-D3(BJ)": -0.27, "r²SCAN": 0.02}, "r²SCAN+rVV10": {"zero-point_energy_above_the_free_gas's_eV": 0.07, "gas's_wavenumbers_per_cm": [130, 150, 180, 220, 250, 310, 1120, 1630, 1630, 3400, 3510, 3560], "gas's_bonds_Å": [1.017, 1.022, 1.024], "nearest_contacts_Å": "H···H 1.97, H···H 2.06, H···H 2.14, H···H 2.22, H···H 2.33, H···H 2.36", "gas's_Bader_charge": -0.01, "from_its_centre_to_the_untouched_film's_nearest_atom_Å": 2.28, "film's_largest_move_Å": "H 0.15", "film's_strain_energy_eV": 0.06, "film's_bonds_changed": "none", "gas's_atoms_from_its_centre_Å": "N 0.03 -0.02 0.06; H 0.17 -0.67 -0.72; H -0.98 0.08 0.16; H 0.36 0.87 -0.30", "film's_atoms_within_4_Å_of_that_centre": "H -0.22 -2.15 0.88; H 0.02 1.15 -2.21; H 1.57 1.62 1.55; H 2.40 -1.28 0.60; H -0.24 1.86 2.12; H 2.21 -0.08 -1.79; H -0.75 -1.87 -2.10; H -0.15 2.92 0.06; H 2.74 1.23 -0.70; C -1.18 -2.59 1.21; H 0.71 -0.99 -2.99; H -2.27 1.25 -1.94; H 1.51 -2.89 -0.18; Si -1.66 -1.26 2.52; H -1.71 2.70 -0.66; Si 1.72 -0.47 2.82; C -2.88 -0.09 1.74; C -0.10 -0.64 3.35; C -0.77 3.26 -0.79; C 2.58 -1.60 1.63; C 2.98 0.68 -1.62; C 2.25 1.24 2.32; Si 0.05 2.61 -2.44; C -1.01 -2.93 -1.95; Si -2.06 -3.02 -0.44; C -0.98 2.08 2.90; Si -2.67 1.68 2.22; H 3.24 1.18 1.86; C -3.40 -1.70 -1.01; H 2.38 -2.66 1.73"}}, "cell 2": {"energy_above_the_free_gas_eV": {"r²SCAN+rVV10": -0.04, "rev-vdW-DF2": 0.08, "PBE0-D3(BJ)": -0.04, "r²SCAN": 0.23}, "r²SCAN+rVV10": {"zero-point_energy_above_the_free_gas's_eV": 0.1, "gas's_wavenumbers_per_cm": [170, 170, 190, 260, 440, 450, 1080, 1620, 1630, 3440, 3560, 3590], "gas's_bonds_Å": [1.016, 1.018, 1.019], "nearest_contacts_Å": "H···H 1.98, H···H 2.03, H···H 2.04, H···H 2.10, H···H 2.17, H···H 2.22", "gas's_Bader_charge": 0.0, "from_its_centre_to_the_untouched_film's_nearest_atom_Å": 2.15, "film's_largest_move_Å": "H 0.20", "film's_strain_energy_eV": 0.09, "film's_bonds_changed": "none", "gas's_atoms_from_its_centre_Å": "N 0.05 0.04 0.01; H -0.61 0.19 0.77; H -0.45 0.22 -0.86; H 0.29 -0.95 0.01", "film's_atoms_within_4_Å_of_that_centre": "H -2.01 -0.89 -0.22; H 1.22 -0.13 2.19; H -0.90 2.43 -0.02; H 2.31 -0.97 -0.79; H 0.07 1.08 2.47; H -1.06 -2.15 -1.47; H -0.45 1.50 -2.38; H -2.03 1.37 -1.64; H 0.29 -1.60 -2.47; Si 0.37 2.87 0.62; C 1.94 -0.93 2.06; H 1.59 2.14 -1.47; H 1.38 -1.87 2.00; Si 2.97 -0.80 0.53; C 0.58 2.04 2.35; C -0.78 -1.86 -2.48; H 1.24 -2.93 -0.36; C -1.50 1.27 -2.59; C -3.04 -1.23 -0.08; H 1.46 0.37 -3.13; C 1.74 2.93 -0.72; H -1.36 -2.21 2.58; H -0.83 -0.68 3.60; Si -1.69 -0.45 -3.34; H -2.42 0.77 2.80; H -1.97 2.88 1.86"}}, "cell 3": {"energy_above_the_free_gas_eV": {"r²SCAN+rVV10": -0.37, "rev-vdW-DF2": -0.32, "PBE0-D3(BJ)": -0.36, "r²SCAN": -0.13}, "r²SCAN+rVV10": {"zero-point_energy_above_the_free_gas's_eV": 0.05, "gas's_wavenumbers_per_cm": [80, 100, 170, 190, 190, 240, 1050, 1630, 1630, 3420, 3530, 3550], "gas's_bonds_Å": [1.02, 1.02, 1.02], "nearest_contacts_Å": "H···H 1.77, H···H 2.11, H···H 2.24, H···H 2.28, H···H 2.36, N···H 2.47", "gas's_Bader_charge": -0.01, "from_its_centre_to_the_untouched_film's_nearest_atom_Å": 2.42, "film's_largest_move_Å": "H 0.32", "film's_strain_energy_eV": 0.03, "film's_bonds_changed": "none", "gas's_atoms_from_its_centre_Å": "N -0.03 0.04 0.05; H -0.33 -0.93 0.13; H -0.29 0.35 -0.89; H 0.99 0.02 0.09", "film's_atoms_within_4_Å_of_that_centre": "H -0.96 0.44 2.31; H 1.17 1.99 -1.34; H 0.65 2.59 0.18; H -0.82 -2.56 -0.38; H 1.07 -1.82 1.82; H -1.21 1.96 -1.90; H 2.81 -0.04 1.46; H -1.49 -1.97 -1.99; C 0.95 2.93 -0.82; H -3.11 0.21 -0.96; H 1.33 -2.62 -1.46; H -1.52 -2.43 1.76; H -1.58 -0.59 -3.09; H 2.09 2.38 1.56; C -1.76 0.33 3.05; H -1.89 2.99 0.68; H 3.22 0.85 -1.41; Si -0.81 3.34 -1.48; C -1.99 -1.58 -2.89; H 0.88 -1.31 -3.66; H 0.87 2.18 -3.23"}}, "cell 4": {"energy_above_the_free_gas_eV": {"r²SCAN+rVV10": -0.5, "rev-vdW-DF2": -0.5, "PBE0-D3(BJ)": -0.48, "r²SCAN": -0.26}, "r²SCAN+rVV10": {"zero-point_energy_above_the_free_gas's_eV": 0.03, "gas's_wavenumbers_per_cm": ["soft", 70, 80, 120, 150, 190, 1060, 1630, 1640, 3420, 3530, 3540], "gas's_bonds_Å": [1.021, 1.021, 1.021], "nearest_contacts_Å": "H···H 2.36, H···H 2.40, H···H 2.41, H···H 2.59, H···H 2.61, H···H 2.64", "gas's_Bader_charge": -0.01, "from_its_centre_to_the_untouched_film's_nearest_atom_Å": 2.8, "film's_largest_move_Å": "H 0.06", "film's_strain_energy_eV": 0.01, "film's_bonds_changed": "none", "gas's_atoms_from_its_centre_Å": "N -0.06 -0.03 0.01; H 0.62 -0.74 -0.25; H -0.09 0.65 -0.75; H 0.35 0.46 0.81", "film's_atoms_within_4_Å_of_that_centre": "H -1.73 -2.19 -0.29; H -1.10 -1.24 -2.34; H -1.66 2.35 0.43; H -0.48 -2.27 1.78; H 2.30 -1.83 1.00; H 1.62 2.66 -0.83; H 0.64 0.60 3.19; H 3.11 -0.69 -0.97; H 0.57 2.33 -2.36; H 3.20 0.49 1.28; H -2.00 1.14 -2.67; H 0.25 -3.52 -0.58; H -2.91 0.84 1.99; H 0.52 1.00 -3.49; C 0.17 -2.73 2.53; H 1.44 3.07 1.81; C -2.30 -3.08 -0.57; C -1.75 3.45 0.41; C -1.77 -1.81 -3.00; H 0.23 -2.02 3.36; H 3.19 1.72 -1.60; H -1.27 1.27 3.56; H 0.42 -0.71 -3.90; C 0.33 2.08 -3.40; H 2.32 0.05 -3.25"}}, "cell 5": {"energy_above_the_free_gas_eV": {"r²SCAN+rVV10": -0.41, "rev-vdW-DF2": -0.22, "PBE0-D3(BJ)": -0.44, "r²SCAN": -0.14}, "r²SCAN+rVV10": {"zero-point_energy_above_the_free_gas's_eV": 0.16, "gas's_wavenumbers_per_cm": [230, 310, 340, 430, 760, 840, 1310, 1590, 1600, 3310, 3410, 3460], "gas's_bonds_Å": [1.024, 1.026, 1.028], "nearest_contacts_Å": "H···H 1.82, H···H 1.86, N···Si 1.93, H···H 2.00, H···H 2.01, H···H 2.11", "gas's_Bader_charge": -0.02, "from_its_centre_to_the_untouched_film's_nearest_atom_Å": 1.76, "film's_largest_move_Å": "H 1.11", "film's_strain_energy_eV": 1.03, "film's_bonds_changed": "none", "gas's_atoms_from_its_centre_Å": "N -0.01 0.05 0.04; H -0.64 0.10 -0.76; H 0.94 -0.03 -0.34; H -0.22 -0.80 0.57", "film's_atoms_within_4_Å_of_that_centre": "Si -0.16 1.73 0.98; H 1.77 -1.39 1.03; H 1.12 1.91 -1.15; H -2.02 1.29 -0.83; H 0.20 0.32 -2.57; H -0.55 -1.66 -1.95; H -2.61 -0.33 0.14; C 0.31 2.59 -0.81; H -1.20 -1.85 1.74; C -0.51 0.56 2.77; H 1.15 2.15 1.56; H 2.52 -0.90 -1.22; C 2.25 -0.97 1.92; Si -1.88 -0.67 2.40; H 2.65 0.86 -1.50; C -1.37 -2.38 -1.94; C -3.19 -0.36 1.07; C 2.80 -0.13 -1.94; C -0.35 0.96 -3.27; Si 1.03 -0.41 3.27; H -1.25 -3.07 -1.11; H 2.17 -0.25 -2.83; Si -0.59 2.70 -2.49; Si -2.26 2.76 1.33; H 3.74 0.91 0.48; Si -3.13 1.48 -1.81; H 0.43 -2.70 2.90"}}}, "run_times": ["r²SCAN+rVV10 relaxation and vibrations of the free gas, in VASP (4 atoms): 650 s on 16 vCPUs (Intel Xeon).", "single points in r²SCAN+rVV10, then rev-vdW-DF2, then r²SCAN, then PBE0-D3(BJ), in VASP, 16 runs (4 to 148 atoms): 165 to 1,477 s each on 16 vCPUs (AMD EPYC, Intel Xeon).", "r²SCAN+rVV10 relaxation of the film alone, in VASP, 10 runs (144 atoms): 176 to 451 s each on 16 vCPUs (AMD EPYC, Intel Xeon).", "the search for sites and paths with the learned potential PET-MAD-S 1.6, 5 runs (148 atoms): 9,759 to 10,841 s each on 16 vCPUs (AMD EPYC).", "r²SCAN+rVV10 relaxation of the gas at a site, in VASP, 16 runs (148 atoms): 126 to 460 s each on 16 vCPUs (AMD EPYC, Intel Xeon).", "r²SCAN+rVV10 search for the saddle at a top, in VASP, 31 runs (148 atoms): 256 to 2,688 s each on 16 vCPUs (AMD EPYC, Intel Xeon).", "r²SCAN+rVV10 relaxations from both sides of the highest top, in VASP, 5 runs (148 atoms): 1,106 to 1,724 s each on 16 vCPUs (AMD EPYC, Intel Xeon).", "single points in r²SCAN+rVV10, in VASP, 10 runs (144 atoms): 189 to 309 s each on 16 vCPUs (AMD EPYC, Intel Xeon).", "r²SCAN+rVV10 vibrations of the gas in the held film, in VASP, 10 runs (148 atoms): 1,023 to 1,628 s each on 16 vCPUs (AMD EPYC, Intel Xeon)."]}